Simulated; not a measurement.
{"formula": "Ag3(SO4)Cl", "space_group": "P-43m", "property": "effective masses", "method": {"name": "r²SCAN without spin–orbit coupling or phonons, as the bare bands' conductivity masses, averaged over each edge's carriers at 300 K", "program": "The DFT code and BoltzTraP2 26.3.1", "known_error": "In our tests against HSE06 with spin–orbit coupling, r²SCAN's mean masses were 8% off for the electrons of 12 semiconductors and 13% off for the holes of nine, which were mostly too light."}, "notes": ["The distance to the next band is the least at one k-point, among the states within 0.1 eV of the edge.", "The remaining notes are on the crystal's structure and ground state.", "r²SCAN puts Cu's and Ag's filled d levels too high, so such a compound's gap is typically 0.8 to 1.5 eV too narrow, and can close."], "structure": {"cell": {"a": 5.192}, "sites": [["Ag", "3c", 0, 0.5, 0.5], ["S", "1a", 0, 0, 0], ["Cl", "1b", 0.5, 0.5, 0.5], ["O", "4e", 0.1656, 0.1656, 0.1656]], "relaxed_in": "r²SCAN", "starting_structure": "a calculated one, made by putting other elements into a structure from the Materials Project or the Crystallography Open Database and relaxing it with the learned potential PET-OMat"}, "values": {"electron_mass_mₑ": 0.4, "electron_density_of_states_mass_mₑ": 0.39, "effective_density_of_conduction_states_at_300_K_per_cm3": 6.2e+18, "conduction_bottom_at": "Γ", "distance_to_the_next_conduction_band_eV": 3.09, "hole_mass_mₑ": 1.2, "hole_density_of_states_mass_mₑ": 4.7, "effective_density_of_valence_states_at_300_K_per_cm3": 2.6e+20, "valence_top_at": "M", "distance_to_the_next_valence_band_eV": 0.0}, "ground_state": {"method": "r²SCAN", "program": "dft", "energy_above_hull_meV_per_atom": 34, "magnetic_order": "none"}, "notes_on_the_results": {"notes": ["Two bands meet at the valence top, to within 5 meV."]}, "run_times": {"this_property": ["r²SCAN single point with band energies, 3 runs (9 atoms, 54 k-points): from 6 s (bands at 8 k-points) to 24 s (bands at 131 k-points) on 4 vCPUs (Intel Xeon), summing to 40 s.", "r²SCAN single point with band energies, 3 runs (9 atoms, 54 k-points): from 7 s to 19 s (both of those: bands at 320 k-points) on 16 vCPUs, summing to 45 s.", "BoltzTraP2, band interpolation and Boltzmann transport (9 atoms, 4 bands, 369 irreducible k-points): 13 s on 4 vCPUs (AMD EPYC).", "Together these used 16 vCPU-minutes."]}}